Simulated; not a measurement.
{"material": "amorphous SiO₂/largely crystalline HfO₂ with an oxide layer of 75% B and 25% Ag", "family": "dipole layers between amorphous silica and largely crystalline hafnia", "design": {"dopant": "Ag", "codopant": "B", "share": 75}, "added_cations_1e14_per_cm2": {"Ag": 1.81, "B": 5.44}, "method": "Learned potentials made this structure. NEP89 quenched the two films, and PET-MAD relaxed them, and then, with every mass set to 25 u, melted the middle of the stack at 5000 K, held it at 3200 K for 4.5 ps, cooled it to 1400 K in 9 ps and then to 100 K, and relaxed it. r²SCAN at 500 eV (PAW, Γ point, dipole correction) then relaxed it for up to 12 steps, towards 0.12 eV/Å. Atoms tagged 0 stayed where the potentials put them, and those tagged 2 moved as one body. The undoped stacks' and crystalline oxides' values were calculated beforehand in the DFT code, with the same PAW files. A threshold shift is the vacuum step of a blank, which is the same stack with a layer of HfO₂, less this stack's.", "check_against_measurements": "This method missed its check: for six elements, differences between mean shifts were 0.32 V off, where 0.25 was allowed and predicting no change gives 0.44. That supports a large change's direction, and not its size. The other quantities are unchecked. No measured shift was compared for Ag. No measured shift was compared for B.", "limits": "There is no silicon channel, gate metal or fixed charge, and the layer was put at the interface by hand. The potentials have no explicit long-range electrostatics. PET-MAD's energies favour large dipoles more than r²SCAN's do, so it probably exaggerates differences between layers. The slab's free faces can set its gap. The melt's height is fixed by an assumed volume for each oxide, which the added thickness mostly repeats.", "note": "This is one small glass. Its step scatters from glass to glass by 0.6 to 1.2 V, depending on the layer, so only the mean of many is a prediction. A state's shares are as the DFT code divides it among the atoms, and another division would give other shares.", "zero_of_the_shifts": "The blank only adds HfO₂ to HfO₂, which should shift nothing, yet its vacuum step lies 0.26 ± 0.05 V from that of the stack with no layer, for an unknown cause. So the zero of these shifts is unsure by about that much, and those from the blank were mostly more negative than the measured ones.", "threshold_shift_of_all_cells_V": {"mean": -0.613, "standard_error": 0.095, "cells": 127, "mean_from_the_stack_with_no_layer": -0.352}, "r2SCAN": {"vacuum_step_hafnia_less_silica_eV": -0.464, "slab_gap_eV": 3.409, "highest_filled_state_shares": {"O": 0.93, "Si": 0.0, "Hf": 0.07, "B": 0.0, "Ag": 0.0}, "lowest_empty_state_shares": {"O": 0.54, "Si": 0.12, "Hf": 0.03, "B": 0.02, "Ag": 0.28}, "threshold_shift_V": -1.46, "largest_force_left_eV_per_angstrom": 0.062, "dopants": {"Ag": {"effective_coordination_number": 4.09, "oxygen_bond_angstrom": 2.348, "share_of_its_oxygens_on_Si": 0.44, "share_of_its_oxygens_on_Hf": 0.44}, "B": {"effective_coordination_number": 2.96, "oxygen_bond_angstrom": 1.373, "share_of_its_oxygens_on_Si": 0.25, "share_of_its_oxygens_on_Hf": 0.62}}, "Si_O_Si_bridges": 44, "oxygens_on_one_Si": 8, "O_O_bonds": 0}, "structure_from_the_learned_potentials": {"cell_angstrom": [10.5, 10.5, 29.0], "elements": "O O O O O Si O Si O O O O Si O Si O Si O Si O O O O Si O Si Si Si O Si O O O Si O Si Si O Si Si O O Si O O Si O Si O O O O O O O Si Si O O O O Si O O O O O O Si O O Si O O O O Hf O Hf Hf Hf Hf O O O O O O O Hf O O O O O O Hf O Hf Hf O O O O O O Hf O O O O Hf O Hf O O O Hf O Hf O O O O Hf O O O O O Hf Hf Hf O O Hf Hf O O Hf O Hf Hf Hf O O B O B O Ag O O O B B B O Ag O O B", "tags": "111010001010100110011111111010010001111111010010001100111010000001000010112111222221212221211121221211112122112121212222221122122212111112112112111111111111111111", "positions_angstrom": [[4.176, 1.433, 10.939], [2.851, 7.693, 10.208], [5.338, 6.852, 11.156], [7.817, 4.798, 8.247], [10.108, 4.215, 12.466], [1.522, 1.25, 6.496], [5.402, 3.393, 7.99], [4.64, 0.647, 6.627], [8.045, 0.49, 11.539], [2.52, 8.545, 5.676], [3.989, 4.342, 10.067], [1.077, 5.396, 6.977], [4.512, 0.369, 9.738], [9.558, 6.74, 8.208], [8.636, 4.002, 7.09], [9.726, 0.869, 9.685], [3.762, 7.184, 11.487], [3.071, 0.876, 6.382], [10.462, 2.067, 8.849], [7.094, 8.592, 12.031], [1.556, 8.442, 13.211], [7.605, 6.906, 9.896], [5.869, 0.636, 12.721], [9.397, 5.591, 11.932], [10.459, 1.651, 12.096], [10.482, 8.399, 12.928], [6.679, 10.153, 11.685], [1.106, 8.886, 6.393], [7.764, 5.937, 12.275], [4.436, 5.568, 5.995], [0.708, 10.421, 5.933], [0.509, 3.079, 10.008], [4.964, 9.688, 5.993], [10.241, 6.297, 6.788], [1.336, 2.779, 5.89], [0.692, 5.763, 16.443], [3.511, 4.199, 11.615], [10.226, 5.011, 15.366], [4.574, 1.645, 12.547], [9.633, 0.479, 11.281], [2.09, 3.419, 11.965], [9.465, 5.201, 10.362], [2.011, 4.146, 6.523], [10.183, 9.54, 11.779], [1.316, 8.785, 8.02], [4.153, 4.334, 8.474], [3.144, 9.244, 14.788], [5.995, 3.208, 6.466], [0.04, 7.7, 6.01], [4.352, 5.691, 7.616], [10.192, 6.93, 12.257], [9.675, 8.497, 14.3], [7.597, 3.036, 6.36], [9.241, 5.176, 6.121], [3.042, 10.189, 9.583], [0.514, 3.108, 11.617], [6.916, 7.118, 11.344], [9.753, 3.099, 7.832], [3.243, 5.736, 12.066], [5.626, 4.54, 5.601], [3.855, 8.33, 7.915], [4.02, 8.399, 6.285], [4.667, 7.1, 5.549], [5.421, 1.825, 5.861], [1.115, 1.322, 8.041], [5.747, 9.994, 10.354], [2.792, 3.655, 7.876], [5.012, 0.698, 8.211], [2.661, 8.774, 8.937], [3.067, 4.83, 5.481], [4.642, 3.336, 12.452], [8.626, 5.834, 9.176], [8.831, 0.412, 15.295], [5.732, 0.937, 19.889], [2.195, 2.052, 23.518], [5.876, 0.087, 15.867], [3.632, 9.117, 19.427], [5.616, 5.814, 19.886], [7.445, 8.45, 23.091], [2.193, 5.864, 21.996], [0.444, 8.451, 23.094], [0.445, 3.2, 23.093], [7.445, 6.977, 21.703], [9.657, 5.704, 19.896], [0.444, 9.702, 21.509], [4.335, 5.311, 17.337], [0.445, 1.729, 21.703], [5.696, 7.305, 23.517], [0.445, 4.452, 21.51], [5.746, 7.061, 18.234], [9.192, 9.744, 23.464], [1.669, 8.615, 19.344], [2.396, 0.541, 19.874], [3.76, 7.255, 18.777], [9.193, 2.052, 23.517], [7.428, 2.022, 17.781], [3.945, 8.45, 23.094], [7.443, 1.727, 21.703], [7.742, 9.149, 19.382], [5.694, 5.864, 21.995], [9.013, 0.404, 19.862], [2.645, 3.286, 19.202], [0.587, 4.983, 17.861], [5.93, 2.924, 15.175], [2.194, 7.303, 23.519], [9.06, 3.13, 19.728], [5.693, 0.614, 21.992], [9.194, 7.303, 23.518], [3.867, 4.101, 15.406], [2.282, 5.734, 16.034], [3.942, 4.45, 21.512], [0.395, 6.984, 19.053], [7.444, 9.701, 21.507], [3.667, 0.336, 15.821], [3.942, 9.7, 21.51], [1.949, 1.243, 16.332], [2.192, 9.745, 23.467], [2.194, 0.615, 21.994], [0.445, 6.978, 21.704], [9.194, 0.615, 21.992], [5.694, 2.054, 23.518], [5.694, 4.496, 23.469], [5.713, 8.749, 19.395], [7.648, 7.343, 18.534], [7.444, 3.199, 23.094], [3.944, 1.728, 21.704], [9.68, 8.547, 19.406], [3.944, 6.976, 21.707], [7.442, 4.451, 21.51], [2.191, 4.495, 23.47], [7.437, 1.641, 15.923], [9.194, 5.864, 21.994], [7.161, 2.55, 19.628], [7.591, 9.648, 17.24], [4.387, 2.231, 16.831], [3.989, 1.801, 18.91], [3.823, 5.004, 19.366], [9.194, 4.493, 23.466], [5.738, 8.274, 16.547], [9.388, 9.247, 16.134], [5.695, 9.745, 23.466], [0.422, 10.32, 19.229], [0.334, 3.832, 19.492], [3.944, 3.199, 23.094], [8.557, 3.296, 15.3], [5.292, 3.348, 19.257], [6.341, 9.461, 16.541], [0.19, 9.972, 17.301], [0.914, 1.932, 16.914], [0.298, 2.816, 15.997], [6.882, 4.41, 13.79], [3.819, 8.255, 12.71], [3.862, 10.38, 17.847], [0.552, 1.928, 18.231], [9.804, 3.69, 15.573], [3.479, 5.094, 16.291], [2.837, 8.661, 13.611], [3.694, 1.322, 13.863], [1.963, 2.933, 14.345], [0.143, 7.226, 16.908], [1.973, 5.748, 19.923], [4.769, 3.113, 15.842]]}, "structure_after_r2SCAN": {"cell_angstrom": [10.5, 10.5, 29.0], "elements": "O O O O O Si O Si O O O O Si O Si O Si O Si O O O O Si O Si Si Si O Si O O O Si O Si Si O Si Si O O Si O O Si O Si O O O O O O O Si Si O O O O Si O O O O O O Si O O Si O O O O Hf O Hf Hf Hf Hf O O O O O O O Hf O O O O O O Hf O Hf Hf O O O O O O Hf O O O O Hf O Hf O O O Hf O Hf O O O O Hf O O O O O Hf Hf Hf O O Hf Hf O O Hf O Hf Hf Hf O O B O B O Ag O O O B B B O Ag O O B", "tags": "111010001010100110011111111010010001111111010010001100111010000001000010112111222221212221211121221211112122112121212222221122122212111112112112111111111111111111", "positions_angstrom": [[4.187, 1.51, 10.829], [2.862, 7.688, 10.182], [5.361, 6.868, 11.132], [7.817, 4.798, 8.247], [10.118, 4.209, 12.428], [1.522, 1.25, 6.496], [5.402, 3.393, 7.99], [4.64, 0.647, 6.627], [8.05, 0.504, 11.513], [2.52, 8.545, 5.676], [3.98, 4.428, 10.045], [1.077, 5.396, 6.977], [4.506, 0.373, 9.718], [9.558, 6.74, 8.208], [8.636, 4.002, 7.09], [9.663, 0.9, 9.628], [3.789, 7.216, 11.461], [3.071, 0.876, 6.382], [10.462, 2.067, 8.849], [7.082, 8.635, 12.017], [1.573, 8.407, 12.962], [7.627, 6.936, 9.878], [5.867, 0.743, 12.644], [9.4, 5.581, 11.896], [10.479, 1.637, 12.029], [10.497, 8.402, 12.715], [6.672, 10.195, 11.669], [1.106, 8.886, 6.393], [7.795, 6.009, 12.251], [4.436, 5.568, 5.995], [0.708, 10.421, 5.933], [0.53, 3.08, 9.978], [4.964, 9.688, 5.993], [10.241, 6.297, 6.788], [1.336, 2.779, 5.89], [0.506, 5.956, 16.059], [3.507, 4.268, 11.586], [9.984, 5.196, 15.029], [4.562, 1.727, 12.426], [9.627, 0.486, 11.213], [2.098, 3.468, 11.885], [9.402, 5.117, 10.344], [2.011, 4.146, 6.523], [10.211, 9.526, 11.554], [1.316, 8.785, 8.02], [4.153, 4.334, 8.474], [2.971, 9.324, 14.642], [5.995, 3.208, 6.466], [0.04, 7.7, 6.01], [4.352, 5.691, 7.616], [10.232, 6.921, 12.071], [9.637, 8.56, 14.036], [7.597, 3.036, 6.36], [9.241, 5.176, 6.121], [3.039, 10.189, 9.578], [0.525, 3.108, 11.584], [6.934, 7.162, 11.323], [9.753, 3.099, 7.832], [3.251, 5.791, 12.066], [5.626, 4.54, 5.601], [3.855, 8.33, 7.915], [4.02, 8.399, 6.285], [4.667, 7.1, 5.549], [5.421, 1.825, 5.861], [1.115, 1.322, 8.041], [5.732, 10.004, 10.348], [2.792, 3.655, 7.876], [5.012, 0.698, 8.211], [2.661, 8.774, 8.937], [3.067, 4.83, 5.481], [4.662, 3.398, 12.349], [8.626, 5.834, 9.176], [8.64, 0.484, 14.877], [5.517, 1.158, 19.496], [1.959, 2.294, 23.114], [5.639, 0.279, 15.514], [3.416, 9.289, 19.069], [5.39, 6.044, 19.481], [7.209, 8.691, 22.687], [1.957, 6.105, 21.592], [0.208, 8.692, 22.69], [0.209, 3.441, 22.69], [7.209, 7.218, 21.299], [9.44, 5.946, 19.486], [0.208, 9.943, 21.105], [4.163, 5.532, 16.919], [0.209, 1.97, 21.3], [5.46, 7.546, 23.114], [0.209, 4.693, 21.107], [5.543, 7.266, 17.824], [8.956, 9.985, 23.061], [1.445, 8.842, 18.972], [2.164, 0.773, 19.482], [3.529, 7.461, 18.336], [8.958, 2.294, 23.113], [7.241, 2.214, 17.411], [3.709, 8.691, 22.691], [7.208, 1.968, 21.299], [7.51, 9.385, 18.995], [5.458, 6.105, 21.592], [8.771, 0.636, 19.464], [2.419, 3.52, 18.804], [0.408, 5.198, 17.477], [5.77, 3.042, 14.893], [1.958, 7.544, 23.116], [8.826, 3.379, 19.349], [5.457, 0.856, 21.589], [8.958, 7.544, 23.115], [3.735, 4.278, 15.026], [2.088, 5.876, 15.612], [3.706, 4.691, 21.108], [0.19, 7.216, 18.661], [7.208, 9.942, 21.104], [3.458, 0.487, 15.56], [3.706, 9.941, 21.106], [1.738, 1.423, 16.06], [1.956, 9.986, 23.064], [1.958, 0.856, 21.59], [0.209, 7.219, 21.3], [8.958, 0.856, 21.588], [5.458, 2.295, 23.114], [5.458, 4.737, 23.066], [5.497, 8.932, 19.017], [7.441, 7.59, 18.08], [7.208, 3.44, 22.69], [3.708, 1.969, 21.301], [9.451, 8.784, 18.963], [3.708, 7.218, 21.303], [7.206, 4.692, 21.106], [1.955, 4.736, 23.067], [7.275, 1.722, 15.584], [8.959, 6.105, 21.591], [6.943, 2.778, 19.24], [7.364, 9.919, 16.869], [4.15, 2.425, 16.501], [3.763, 2.024, 18.567], [3.598, 5.234, 18.962], [8.958, 4.734, 23.063], [5.582, 8.451, 16.114], [9.192, 9.359, 15.817], [5.459, 9.986, 23.063], [0.195, 10.548, 18.85], [0.1, 4.065, 19.117], [3.708, 3.44, 22.691], [8.382, 3.407, 14.974], [5.07, 3.58, 18.858], [6.138, 9.658, 16.157], [-0.029, 10.192, 16.917], [0.696, 2.121, 16.607], [0.118, 3.022, 15.69], [6.733, 4.624, 13.678], [3.86, 8.322, 12.65], [3.692, 10.565, 17.535], [0.298, 2.131, 17.909], [9.609, 3.859, 15.245], [3.308, 5.283, 15.884], [2.797, 8.708, 13.466], [3.571, 1.39, 13.636], [1.844, 3.078, 14.192], [-0.019, 7.432, 16.509], [1.751, 5.989, 19.53], [4.596, 3.27, 15.517]]}, "run_times": ["melt and quench of 2 cells with the learned potential PET-MAD, 64 runs (162 atoms): 2,825 to 5,617 s each on 4 vCPUs (AMD EPYC, Intel Xeon).", "r²SCAN relaxation, 127 runs (162 atoms): 125 to 1,172 s each on 16 vCPUs (AMD EPYC, Intel Xeon).", "HSE06 single point, 4 runs (162 atoms): 470 to 717 s each on 16 vCPUs (AMD EPYC, Intel Xeon)."]}